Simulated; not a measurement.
{"fragment": "RuH2(PF3)2", "formula": "RuP2H2F6", "face": "CsCl-type RuSi(110)", "about": "Part of a network of reactions for the thermal atomic layer deposition of RuSi on itself. The slab was cut from the crystal at rev-vdW-DF2's lattice (a = 2.931 Å), and is 6.3 Å thick, with its lowest 50% of atoms held and Ru and Si outermost. In rev-vdW-DF2 it had the lowest surface energy of 8 endings of 5 low-index faces that aren't polar, each in its smallest cell, at chemical potentials midway between those of the film's equilibria with its two neighbouring solids. In rev-vdW-DF2's tests of this slab with Cl, CO and an adatom, a finer k-mesh than the energies' moved an energy of adsorption by up to 0.03 eV (1.5%), a wider cell (where the site was the same) by 0.02 eV (1.1%), and more held layers by 0.04 eV (2.2%), where the percentages are of those energies' mean size. The film is taken to be this form of the crystal, though it may grow in another, or be amorphous.", "method": "Plane-wave PAW DFT. rev-vdW-DF2 made the structures and vibrations, from starts that learned potentials proposed, and r²SCAN+rVV10, optB88-vdW and RPBE are single points on those structures. optB88-vdW is close kin to rev-vdW-DF2, so their agreement shows little, and RPBE has no dispersion, so it binds large fragments too weakly. A star marks what is adsorbed. Each fragment is alone in its cell on a clean face, where a film that grows is crowded and rough. Energies are electronic, with no zero-point energy unless they say so. The slab is Ru32Si32, with its lowest 32 atoms held, in a cell of 0.97 nm² by 25 Å, with a dipole correction. Its k-mesh is 2×2 shifted for structures and 3×3 for energies, which are extrapolated from a Gaussian smearing of 0.2 eV. Each energy had a search for lower electronic states. rev-vdW-DF2's also tested for a magnet, and the other methods have spin only where it found one. Free molecules and solids were relaxed in rev-vdW-DF2 too, in cells and meshes of their own, and each method has one cutoff for them and the slab. Atoms count as bonded within 1.22 times the sum of their covalent radii plus 0.1 Å, and hollows of different stacking aren't told apart. Wavenumbers are with the slab held still, so by the reduced mass the stretch of a bond to one of its atoms is too low, by up to about half where that atom is much the lighter.", "search": "The learned potential PET-MAD relaxed 112 starts, which were made by docking it at random sites. It then tried 96 changes to the lowest. Another learned potential relaxed 144 more starts. DFT relaxed 2 of the proposed structures.", "known_errors": ["Against 9 binding energies of H, O and small molecules on Ru, Rh and Ir, derived from measurements, the mean absolute error was 0.33 eV (29% of the mean size) in rev-vdW-DF2, 0.49 (43%) in r²SCAN+rVV10, 0.33 (29%) in optB88-vdW and 0.29 (25%) in RPBE. In rev-vdW-DF2, all of them were too strong. RPBE's error is mostly that of NH₃ and two alkanes, which it binds too weakly or not at all. In rev-vdW-DF2, 7 differences between them of over 0.2 eV (0.61 on average) were 25% off, and 100% had the right sign. So rev-vdW-DF2 missed our pass mark (0.2 eV and 25%, with differences under 50% off and 85% right in sign). Trends between faces are barely tested. No measured case had a halogen, a precursor or a large ligand, or was on Mo or a compound.", "In all 26 whole reactions that were checked against tabulated enthalpies (of metal halides, carbonyls and RuO₄), all four methods put the way from the gaseous precursor to the film too far uphill, by a mean 1.6 to 1.9 eV a molecule (47% to 57% of the mean size). Their spread doesn't show this error, and how it's shared among the steps is unknown.", "A random 75 early fragments were searched again, about three times as hard and from another seed. In rev-vdW-DF2 that found a state over 0.1 eV lower (3% of a mean formation energy) in 6 of them, by at most 0.8 eV. The larger ones among them had had about 50 to 65 starts on PET-MAD, where later ones have 112."], "first_starts_that_became_something_else_on_PET-MAD": {"RuH2(PF2)(PF3)* + F*": 23, "RuH2(PF)(PF3)* + 2 F*": 6, "RuH2(PF2)F(PF3)*": 4, "RuH2(PF2)(PF)* + 3 F*": 3, "others": 10}, "formation_energy_eV": {"reaction": "Ru(solid) + 6 HF(g) + 2 PH3(g) → RuH2(PF3)2* + 5 H2(g)", "rev-vdW-DF2": -5.31, "r²SCAN+rVV10": -6.18, "optB88-vdW": -5.57, "RPBE": -3.45, "range": "2.73 eV, 53% of their mean size (0.87 eV without RPBE)", "signs": "agree"}, "in_rev-vdW-DF2": {"bonded": "Ru to 2 Ru and 2 Si; H to 1 Ru (×2)", "bonds_to_the_slab_Å": {"Ru1–Si(s)": [2.45, 2.45], "Ru1–Ru(s)": [2.88, 2.89], "H10–Ru(s)": [1.9], "H11–Ru(s)": [1.9]}, "own_bonds_Å": {"Ru1–P3": 2.21, "F2–P3": 1.59, "P3–F4": 1.59, "P3–F5": 1.58, "Ru1–P7": 2.21, "F6–P7": 1.59, "P7–F8": 1.59, "P7–F9": 1.58, "Ru1–H10": 1.76, "Ru1–H11": 1.76}, "bader_charge_e": -0.56, "bader_charges_e": {"Ru1": -0.07, "F2": -0.81, "P3": 2.35, "F4": -0.81, "F5": -0.79, "F6": -0.81, "P7": 2.35, "F8": -0.81, "F9": -0.79}, "work_function_eV": {"clean": 5.14, "with_it": 5.68}, "d_band_centre_of_the_bonded_atoms_when_clean_eV": -1.33, "largest_move_of_a_slab_atom_Å": 0.11, "wavenumbers_cm-1": "16 31 35 37 38 69 80 82 140 190 190 204 218 267 293 347 347 355 361 481 497 538 550 769 776 790 791 792 814 865 897 1306 1516", "structure_Å": "Ru1 0.00 0.00 1.84; F2 0.59 2.93 3.21; P3 0.96 1.38 3.26; F4 2.54 1.57 3.22; F5 0.83 1.19 4.82; F6 -0.61 -2.93 3.21; P7 -0.97 -1.38 3.26; F8 -2.54 -1.55 3.23; F9 -0.81 -1.20 4.82; H10 -1.44 1.01 1.76; H11 1.43 -1.01 1.76; Si(s) -0.90 -1.28 -0.04; Si(s) 0.91 1.28 -0.04; Ru(s) -1.74 1.23 -0.10; Ru(s) 1.74 -1.23 -0.10"}, "run_times": ["a search for a fragment's poses with the learned potential PET-MAD (75 atoms): 525 s on 16 vCPUs (AMD EPYC).", "relaxations with a learned potential, and not DFT (75 atoms): 32 s on one shared H100.", "rev-vdW-DF2 relaxation of a slab, 3 runs (64 to 75 atoms): 22 to 280 s each on 16 vCPUs (AMD EPYC, Intel Xeon).", "rev-vdW-DF2 single point on a slab, with a search for lower electronic states, 3 runs (64 to 75 atoms): 13 to 271 s each on 16 vCPUs (AMD EPYC, Intel Xeon).", "r²SCAN+rVV10 single point on a slab, with a search for lower electronic states, 2 runs (64 to 75 atoms): 79 to 101 s each on 16 vCPUs (AMD EPYC).", "optB88-vdW single point on a slab, with a search for lower electronic states, 2 runs (64 to 75 atoms): 22 to 138 s each on 16 vCPUs (AMD EPYC, Intel Xeon).", "RPBE single point on a slab, with a search for lower electronic states, 2 runs (64 to 75 atoms): 19 to 25 s each on 16 vCPUs (AMD EPYC).", "rev-vdW-DF2 force constants of an adsorbate by finite differences in the DFT code, 2 runs (75 atoms): 475 to 777 s each on 16 vCPUs (AMD EPYC, Intel Xeon)."]}